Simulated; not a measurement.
{"formula": "AlAmO3", "space_group": "I4/mcm", "property": "band gap", "method": {"name": "HSE06, without phonons or spin–orbit coupling", "program": "our DFT code", "known_error": "We have no test on such magnets, and in our tests on four magnetic dioxides of actinides HSE06 missed the measured gap by 0.3 eV on average."}, "notes": ["The least direct gap is taken within one spin.", "With americium this gap may depend on the code: in our one test, of its diiodide, VASP's was 0.4 eV narrower than our DFT code's.", "HSE06 with spin–orbit coupling isn't set up here for magnets.", "Spin–orbit coupling, which is left out, splits a partly filled f shell, and may change this gap markedly.", "Coordinates of k are in the reciprocal axes of the conventional cell.", "The remaining notes are on the crystal's structure and ground state.", "Nearly all the compounds of Am from which the hull is built are copies of like elements' compounds, so a missing competing phase is likelier than usual.", "A partly filled 5f shell has several states in r²SCAN, and a calculation can end in one that is up to 0.1 eV per atom above the lowest, with another gap and another ranking of the magnetic orders. In our tests against measurement, r²SCAN bound trivalent americium too weakly, by about 0.8 eV for each Am atom, and tetravalent by 0.4. So it can make americium divalent where it really isn't.", "The ground state's moments on americium are the spins alone, without the orbital moments that spin–orbit coupling brings. In trivalent americium, the usual kind, the orbital moment cancels the spin, so americium may really have no moment.", "r²SCAN can give a metal moments that are too large, or that the real one lacks, and can choose the wrong order."], "caution": "The crystal's structure or ground state is in some doubt; see the notes after the results.", "values": {"band_gap_eV": 2.47, "gap_type": "indirect", "valence_top_at": "Γ", "conduction_bottom_at": "zone-boundary point k = (0.5, 0.5, 0)", "least_direct_gap_eV": 2.94, "least_direct_gap_at": "zone-boundary point k = (0.5, 0.5, 0)", "band_gap_with_spin_orbit_eV": null}, "structure": {"cell": {"a": 5.271, "c": 7.594}, "sites": [["Al", "4c", 0, 0, 0], ["Am", "4b", 0, 0.5, 0.25], ["O", "4a", 0, 0, 0.25], ["O", "8h", 0.2082, 0.7082, 0]], "relaxed_in": "r²SCAN", "starting_structure": "a guess, made by putting other elements into another crystal's structure, with its cell estimated from like compounds, by learned potentials and a fit to DFT's volumes"}, "ground_state": {"method": "r²SCAN", "program": "our DFT code", "energy_above_hull_meV_per_atom": 20, "band_gap_eV": 0.0, "band_gap_with_spin_orbit_eV": 0.0, "magnetic_order": "ferromagnetic", "kind_of_order_is_decided_in_this_method": false}, "notes_on_the_results": {"notes": ["Both edges belong to the majority spin.", "The structure was relaxed as a metal's, since r²SCAN leaves it no gap.", "The remaining notes are on the crystal's structure and ground state.", "The crystal lies 20 meV per atom above another structure of this formula, one built by analogy in space group Pnma.", "The magnetic order is undecided, since the lowest states are too close to rank with confidence.", "A distortion to a lower symmetry strains the crystal by up to 0.7%, which is averaged out in the structure that is given.", "r²SCAN puts the filled 5f levels of americium too high and the empty ones too low, which can close a gap, and then makes its magnetic order unreliable. Such salts are usually insulators, so the real crystal may well have a gap.", "Spin–orbit coupling takes the ground state's density of states at the Fermi level from 0.14 to 0.23 per eV per atom."]}, "run_times": {"this_property": ["Our DFT code, HSE06 single point with band energies, 2 runs (10 atoms, 5×5×5 k-mesh, bands at 5 k-points, spin-polarised): 66 s to 2.0 min each on 16 vCPUs.", "Our DFT code, PBEsol+U single point, 2 runs (10 atoms, 3×3×3 k-mesh, spin-polarised): 4 to 12 s each on 4 vCPUs (Intel Xeon).", "Our DFT code, PBEsol+U search for the lowest filling of the orbitals (10 atoms, 3×3×3 k-mesh, spin-polarised, light settings): 18 s on 4 vCPUs (Intel Xeon).", "Together these used 51 vCPU-minutes."]}}